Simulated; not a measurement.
{"formula": "C14H11FN2OS", "space_group": "P-1", "property": "refractive index and optical absorption", "method": {"name": "r²SCAN+rVV10 by independent particles, moved to HSE06's gap, without excitons, local fields, phonons or spin–orbit coupling", "program": "dft", "known_error": "In our tests on three crystals of molecules or rare-gas atoms the refractive index was 6 to 9% too high, partly because their relaxed cells are denser than the measured ones."}, "notes": ["Local fields, which are strong in a molecule or a molecular ion, would lower the index most along its bonds, and can halve the birefringence, though they hardly changed a carbonate's.", "The onsets rest on HSE06's gap, which is too narrow in such crystals, and leave out excitons, which lower a real edge and so take back much of that error, or reverse it. In our two tests, that gap lay 0.3 and 0.4 eV above the measured edge of absorption.", "Coordinates of k are in the reciprocal axes of the conventional cell.", "The remaining notes are on the crystal's structure and ground state.", "In a crystal of molecules, the gap in r²SCAN+rVV10 was typically 35 to 45% narrower than by G₀W₀ in our tests."], "caution": "The crystal's structure or ground state is in some doubt; see the notes after the results.", "structure": {"cell": {"a": 5.309, "b": 9.757, "c": 12.192, "alpha": 87.42, "beta": 92.7, "gamma": 94.33}, "sites": [["C", "2i", 0.0133, 0.2392, 0.3807], ["C", "2i", 0.0314, 0.0273, 0.6962], ["C", "2i", 0.0651, 0.7324, -0.0042], ["C", "2i", 0.0631, 0.3984, 0.8413], ["C", "2i", 0.1078, 0.3586, 0.9514], ["C", "2i", 0.1555, 0.6525, 0.2157], ["C", "2i", 0.1583, 0.0666, 0.2668], ["C", "2i", 0.1726, 0.8574, 0.5842], ["C", "2i", 0.1825, 0.1996, 0.3059], ["C", "2i", 0.2, 0.99, 0.6208], ["C", "2i", 0.2839, 0.7834, 0.0521], ["C", "2i", 0.3277, 0.743, 0.1618], ["C", "2i", 0.3374, 0.4952, 0.6941], ["C", "2i", 0.3866, 0.2957, 0.2621], ["H", "2i", 0.0199, 0.3423, 0.4106], ["H", "2i", 0.0281, 0.7638, 0.9106], ["H", "2i", 0.0472, 0.1314, 0.7244], ["H", "2i", 0.1902, 0.6228, 0.3012], ["H", "2i", 0.2787, 0.3979, 0.9951], ["H", "2i", 0.2898, 0.0381, 0.2081], ["H", "2i", 0.3203, 0.5728, 0.8415], ["H", "2i", 0.3482, 0.0622, 0.5903], ["H", "2i", 0.4209, 0.8522, 0.01], ["H", "2i", 0.4213, 0.399, 0.4079], ["H", "2i", 0.4984, 0.7809, 0.2066], ["O", "2i", 0.4666, 0.282, 0.1704], ["N", "2i", 0.2409, 0.4958, 0.7935], ["N", "2i", 0.4807, 0.3988, 0.3294], ["S", "2i", 0.2634, 0.3785, 0.5995], ["F", "2i", 0.3348, 0.8196, 0.5112]], "relaxed_in": "r²SCAN+rVV10", "starting_structure": "a measured one from the Crystallography Open Database"}, "values": {"refractive_index_at_long_wavelengths": 1.81, "electronic_permittivity": 3.29, "refractive_index_at_589_nm": 1.87, "refractive_index_at_589_nm_by_polarisation": {"at 44° from a": 1.61, "at 31° from c": 1.95, "at 46° from a": 2.05}, "birefringence_at_long_wavelengths": 0.375, "birefringence_at_589_nm": 0.437, "abbe_number": 16, "onset_of_direct_absorption_at_1_per_μm_eV": 3.49, "onset_above_band_gap_eV": 0.19, "onset_of_direct_absorption_at_10_per_μm_eV": 3.93, "direct_absorption_at_589_nm_per_μm": 0, "efficiency_of_an_ideal_solar_cell_0.5_μm_thick_by_direct_absorption_percent": 1.3}, "ground_state": {"method": "r²SCAN+rVV10", "program": "dft", "energy_above_hull_meV_per_atom": 234, "magnetic_order": "none"}, "notes_on_the_results": {"notes": ["Every transition is moved up by 0.83 eV, which makes the least direct gap 3.35 eV, as in HSE06. The band gap in HSE06 is 3.31 eV, and without phonons nothing is absorbed between the two.", "The transition across r²SCAN+rVV10's least direct gap, at the zone-boundary point k = (0.5, 0, −0.5), is forbidden or nearly so: its Kane energy 2|p|²/m is under 0.01 eV. The first transition at that point whose mean Kane energy is 1 eV or more lies 0.82 eV higher.", "Some polarisation reaches 1 per μm at 3.48 eV, and at 4.47 eV all of them do, a spread of 0.99 eV. The first polarisation lies at 17° from c and the last at 26° from c, 40° apart.", "Up to 10 eV, the mean ε₂, smoothed by 0.1 eV, has 5 peaks, of which the lowest in energy and the most prominent are 3.6 at 4.6 eV, 2.9 at 5.2 eV, 3.9 at 6.1 eV and 3.4 at 6.6 eV.", "The mean indices, the absorption, its onsets and the efficiency are from n and k averaged over the three principal polarisations, whose permittivities are the eigenvalues of the complex tensor. The electronic permittivity is the mean of those eigenvalues in the static limit, and so needn't be the mean index squared.", "The remaining notes are on the crystal's structure and ground state.", "Its volume ends 7% smaller and its cell's a ends 6% shorter than in the measured structure from which it began. The calculation leaves out thermal and zero-point expansion."]}, "run_times": {"this_property": ["HSE06 single point with band energies (60 atoms, 20 k-points, bands at 6 k-points): 67 s on 32 vCPUs (Intel Xeon).", "r²SCAN+rVV10 single point with independent-particle optics (60 atoms, 32 k-points, 245 bands, k·p interpolation between the k-points): 95 s on 16 vCPUs (Intel Xeon).", "r²SCAN+rVV10 single point with independent-particle optics (60 atoms, 32 k-points, 1 k-point for the optics, 85 empty bands): 47 s on 16 vCPUs (Intel Xeon).", "Together these used 74 vCPU-minutes."]}}